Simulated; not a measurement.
{"formula": "Ba2SrSeO6", "space_group": "Fm-3m", "property": "Seebeck coefficient against doping and temperature", "of": {"carriers": "holes"}, "method": {"name": "Boltzmann equation at a constant relaxation time, on HSE06's bands with spin–orbit coupling, as our own script fitted them to its levels and r²SCAN's", "program": "The DFT code and BoltzTraP2 26.3.1", "known_error": "In our only tests with gaps over 1 eV in r²SCAN, on three oxides and TiCoSb, whose gaps reach 2.2 eV, it fell short of all 14 measured coefficients, typically by a third."}, "notes": ["BoltzTraP2 interpolated the bands from 55 k-points that symmetry leaves distinct, and misses further points near the edges by about 1 meV.", "Each mass is that of one parabolic band with as many holes and the same conductivity or Seebeck coefficient.", "While one sign of carrier conducts, the coefficient depends on how the relaxation time changes with energy, and not on its length. The second set of values has scattering in proportion to the density of states, which in doped crystals missed measurements by more, nearly always falling short, and sometimes had the wrong sign.", "Doping only moves the Fermi level in the static crystal's bands, which is crude at 10²¹ per cm³. Phonon drag and polarons are left out, and whether the crystal can be so doped or so heated isn't calculated.", "The remaining notes are on the crystal's structure and ground state.", "The gap in r²SCAN is typically 20 to 30% too narrow, by our tests."], "caution": "Some of these results are doubtful; see the notes after them.", "values": {"net_doping_per_cm3": [1e+18, 1e+19, 1e+20, 1e+21], "seebeck_coefficient_microvolt_per_K": {"300 K": [769, 571, 374, 187], "600 K": [836, 638, 439, 241], "900 K": [867, 669, 470, 272]}, "seebeck_coefficient_with_scattering_by_density_of_states_microvolt_per_K": {"300 K": [701, 503, 310, 151], "600 K": [805, 606, 409, 218], "900 K": [850, 652, 454, 258]}, "conductivity_over_relaxation_time_1e18_per_ohm_m_s": {"300 K": [0.01, 0.1, 1.0, 9.8], "600 K": [0.009, 0.09, 0.9, 8.8], "900 K": [0.0079, 0.079, 0.79, 7.7]}, "fermi_level_below_the_valence_band_top_eV": {"300 K": [-0.16, -0.1, -0.04, 0.03], "600 K": [-0.38, -0.26, -0.14, -0.01], "900 K": [-0.62, -0.44, -0.26, -0.08]}, "conductivity_mass_in_electron_masses": {"300 K": [2.8, 2.8, 2.8, 2.9], "600 K": [3.1, 3.1, 3.1, 3.2], "900 K": [3.6, 3.6, 3.6, 3.7]}, "seebeck_mass_in_electron_masses": {"300 K": [8.5, 8.5, 8.5, 8.6], "600 K": [7.1, 7.1, 7.1, 6.8], "900 K": [6.0, 6.0, 6.0, 5.8]}, "highest_power_factor_over_relaxation_time_1e10_W_per_m_K2_s": {"300 K": 34, "600 K": 51, "900 K": 57}, "doping_at_that_power_factor_per_cm3": {"300 K": 1e+21, "600 K": 1e+21, "900 K": 1e+21}, "seebeck_coefficient_at_that_power_factor_microvolt_per_K": {"300 K": 187, "600 K": 241, "900 K": 272}, "gap_of_these_bands_eV": 4.56}, "structure": {"cell": {"a": 8.379}, "sites": [["Ba", "8c", 0.25, 0.25, 0.25], ["Sr", "4a", 0, 0, 0], ["Se", "4b", 0.5, 0.5, 0.5], ["O", "24e", 0.2838, 0, 0]], "relaxed_in": "r²SCAN", "starting_structure": "a calculated one from the Materials Project"}, "ground_state": {"method": "r²SCAN", "program": "dft", "energy_above_hull_meV_per_atom": 0, "magnetic_order": "none"}, "notes_on_the_results": {"notes": ["The bands are r²SCAN's, corrected by a fit to HSE06's own levels at 47 k-points. Near the edges the fit misses a point that is left out of it by about 1 meV, on average.", "The bands have a gap of 4.56 eV, against a gap of 3.39 eV in r²SCAN with spin–orbit coupling.", "Within 0.3 eV of their top, the valence bands have maxima at Γ (one valley, shared by 2 bands) and at Γ (one valley, 0.02 eV lower).", "The highest power factor is sought among the dopings of 10¹⁷ to 10²¹ per cm³ that give the coefficient the carriers' own sign, and leave the Fermi level within 0.5 eV of the gap. At 300, 600 and 900 K it is still rising at one of those limits."]}, "run_times": {"this_property": ["r²SCAN+SOC single point with band energies, 2 runs (10 atoms, 4×4×4 k-mesh): 8 s (bands at 20 k-points) and 12 s (bands at 46 k-points) on 16 vCPUs (AMD EPYC).", "r²SCAN+SOC single point with band energies, 4 runs (10 atoms, 4×4×4 k-mesh): from 10 s (bands at 4 k-points) to 12 s (bands at 5 k-points) on 4 vCPUs (AMD EPYC), summing to 45 s.", "Gaussian-process model of a hybrid's correction to the bands, 3 runs: 1 to 2 s each on 4 vCPUs (Intel Xeon), summing to 4 s.", "HSE06+SOC single point with band energies, 2 runs (10 atoms, 3×3×3 k-mesh, light settings): 39 s (bands at 15 k-points) and 68 s (bands at 28 k-points) on 16 vCPUs (AMD EPYC).", "BoltzTraP2, band interpolation and Boltzmann transport (10 atoms, 7 bands, 55 irreducible k-points): 5 s on 4 vCPUs (Intel Xeon).", "BoltzTraP2, band interpolation and search for valleys (10 atoms, 7 bands, 55 irreducible k-points): 2 s on 4 vCPUs (Intel Xeon).", "Together these used 38 vCPU-minutes."]}}